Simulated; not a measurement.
{"formula": "KHIBr", "space_group": "Pm", "property": "electric field gradients and quadrupole couplings", "method": {"name": "r²SCAN+rVV10", "program": "dft", "known_error": "In our tests on 74 crystals, 83 quadrupole couplings of various elements lay typically 10% from the measured ones, and within 25% four times in five, though small ones can be far off."}, "notes": ["The gradients are for atoms at rest. Vzz is the tensor's principal value of largest size. A coupling is the size of eQVzz/h, for the isotope's tabulated quadrupole moment Q (Stone, IAEA, INDC(NDS)-0833, 2021).", "Spin–orbit coupling is left out, which can move the gradients at and beside I. In our tests it moved some heavy elements' by next to nothing, and Bi's in Bi₂Se₃ by over half.", "Our tests had no ²H.", "The remaining notes are on the crystal's structure and ground state.", "The gap of a halide in r²SCAN+rVV10 is typically 25 to 35% too narrow, by our tests.", "With spin–orbit coupling a gap in r²SCAN+rVV10 is usually too narrow, so it needn't be nearer the real one than the gap without."], "structure": {"cell": {"a": 4.746, "b": 4.624, "c": 6.78, "beta": 100.58}, "sites": [["K", "1a", 0, 0, 0], ["H", "1b", 0.1522, 0.5, 0.5383], ["I", "1b", 0.4515, 0.5, 0.8335], ["Br", "1b", 0.925, 0.5, 0.3499]], "relaxed_in": "r²SCAN+rVV10", "starting_structure": "a calculated one from the Alexandria database"}, "values": {"sites": {"K": {"Vzz_1e21_V_per_m2": 1.1, "asymmetry": 0.62, "isotope": "39K", "quadrupole_coupling_size_MHz": 1.6, "highest_NQR_line_MHz": 0.852}, "H": {"Vzz_1e21_V_per_m2": 1.07, "asymmetry": 0.01, "isotope": "2H", "quadrupole_coupling_size_MHz": 0.074, "highest_NQR_line_MHz": 0.056}, "I": {"Vzz_1e21_V_per_m2": 16.1, "asymmetry": 0.1, "isotope": "127I", "quadrupole_coupling_size_MHz": 267, "highest_NQR_line_MHz": 79.9}, "Br": {"Vzz_1e21_V_per_m2": 49.2, "asymmetry": 0.06, "Vzz_axis": "towards a neighbouring H", "isotope": "79Br", "quadrupole_coupling_size_MHz": 367, "highest_NQR_line_MHz": 184}}}, "ground_state": {"method": "r²SCAN+rVV10", "program": "dft", "energy_above_hull_meV_per_atom": 65, "magnetic_order": "none"}, "notes_on_the_results": {"notes": ["By Löwdin's projections, Br's p orbital along the axis of Vzz holds 1.42 electrons, and the two across it 1.97 each on average. These counts move charge from anions to cations, so they compare only between sites with like neighbours, and to about 0.03 electron. In our tests such counts followed large changes of a gradient, but not always those of about 10%."]}, "run_times": {"this_property": ["r²SCAN+rVV10 single point with electric field gradients (4 atoms, 280 k-points): 14 s on 4 vCPUs (Intel Xeon).", "r²SCAN+rVV10 single point (4 atoms, 280 k-points): 19 s on 4 vCPUs (Intel Xeon).", "Together these used 2.2 vCPU-minutes."]}}